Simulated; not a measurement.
{"formula": "LaPdAgSn2", "space_group": "P4/nmm", "property": "electric field gradients and quadrupole couplings", "method": {"name": "r²SCAN", "program": "our DFT code", "known_error": "In our tests on 74 crystals, 83 quadrupole couplings of various elements lay typically 10% from the measured ones, and within 25% four times in five, though small ones can be far off."}, "notes": ["The gradients are for atoms at rest. Vzz is the tensor's principal value of largest size. A coupling is the size of eQVzz/h, for the isotope's tabulated quadrupole moment Q (Stone, IAEA, INDC(NDS)-0833, 2021). A site's number counts its element's sites in the structure's order.", "Spin–orbit coupling is left out, which can move the gradients at and beside Sn. In our tests it moved some heavy elements' by next to nothing, and Bi's in Bi₂Se₃ by over half.", "The gradient at Pd is what is left of large parts that cancel. In our repeats of gradients over 0.3 × 10²¹ V/m² that passed our other checks, our DFT code's and VASP's sizes differed by over a quarter at 3 of 36 sites of Pd and 12 of 55 of Pt."], "caution": "Some of these results are doubtful; see the notes after them.", "values": {"sites": {"La": {"Vzz_1e21_V_per_m2": 5.9, "asymmetry": 0.0, "Vzz_axis": "along c", "isotope": "139La", "quadrupole_coupling_size_MHz": 29.4, "highest_NQR_line_MHz": 6.29}, "Pd": {"Vzz_1e21_V_per_m2": -1.17, "asymmetry": 0.0, "isotope": "105Pd", "quadrupole_coupling_size_MHz": 18.6, "highest_NQR_line_MHz": 5.58}, "Ag": {"Vzz_1e21_V_per_m2": -3.44, "asymmetry": 0.0}, "Sn1": {"Vzz_1e21_V_per_m2": -12.9, "asymmetry": 0.0}, "Sn2": {"Vzz_1e21_V_per_m2": 1.97, "asymmetry": 0.0}}}, "structure": {"origin_choice": 2, "cell": {"a": 4.598, "c": 11.144}, "sites": [["La", "2c", 0.25, 0.25, 0.2517], ["Pd", "2c", 0.25, 0.25, 0.6237], ["Ag", "2a", 0.75, 0.25, 0], ["Sn", "2b", 0.75, 0.25, 0.5], ["Sn", "2c", 0.25, 0.25, 0.8577]], "relaxed_in": "r²SCAN", "starting_structure": "a calculated one from the Open Quantum Materials Database"}, "ground_state": {"method": "r²SCAN", "program": "our DFT code", "energy_above_hull_meV_per_atom": 0, "magnetic_order": "none"}, "notes_on_the_results": {"notes": ["At Pd, Ag, Sn1 and Sn2, a coarser mesh of k-points may change the gradient by up to a quarter, or by 0.04 × 10²¹ V/m² where it is small."]}, "run_times": {"this_property": ["Our DFT code, r²SCAN single point with electric field gradients (10 atoms, 1,620 k-points): 18 s on 16 vCPUs (AMD EPYC).", "Our DFT code, r²SCAN single point with electric field gradients (10 atoms, 784 k-points): 39 s on 4 vCPUs (AMD EPYC).", "Together these used 7.4 vCPU-minutes."]}}